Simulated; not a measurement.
{"formula": "Ba4YU3O12", "space_group": "C2/m", "property": "magnetic ordering temperature, exchange couplings and magnons", "method": {"name": "r²SCAN+U (U = 1 eV on uranium) fit to collinear orders' energies, with a classical Monte Carlo", "program": "The DFT code and UppASD 6.0.2", "known_error": "Our tests had too few crystals with such spins to give its error."}, "notes": ["These values belong to the calculated collinear order, which may well not be the real one, and another order would have others.", "The couplings are from the energies of collinear orders, with the relaxed crystal held. 23 runs were made, in cells of up to 80 atoms. The k-meshes have 8 to 16 points.", "The Curie–Weiss temperature is much rougher than an ordering temperature, and can have the wrong sign where couplings compete.", "With a U the couplings and magnons may still be too strong. Classical spins order too low, which can hide that in the temperature.", "An element's sites are numbered as they come in the structure.", "The remaining notes are on the crystal's structure and ground state.", "The ground state's moments on uranium are the spins alone, without the orbital moments that spin–orbit coupling brings. The real moments on uranium, and their order, may be quite different, or they may vanish.", "In our tests on UO₂, CeO₂ and CeF₃, the gap in r²SCAN+U was about 1 to 3 eV too narrow (against the measured gaps in Chen and Kaltsoyannis, J. Phys. Chem. C 126, 11426, 2022; Lukens et al., Chemical Science, 2023; and Itoh et al., Journal of Luminescence, 2009).", "With spin–orbit coupling a gap in r²SCAN+U is usually too narrow, so it needn't be nearer the real one than the gap without.", "r²SCAN+U can choose the wrong magnetic order, or give one to a crystal that really has none.", "With a U, an order of the f orbitals can distort a crystal far more than it really does."], "caution": "The crystal's structure or ground state is in some doubt; see the notes after the results.", "values": {"curie_temperature_K": null}, "structure": {"cell": {"a": 8.743, "b": 12.496, "c": 7.605, "beta": 124.75}, "sites": [["Ba", "2a", 0, 0, 0], ["Ba", "2b", 0, 0.5, 0], ["Ba", "4f", 0.25, 0.25, 0.5], ["Y", "2c", 0, 0, 0.5], ["U", "2d", 0, 0.5, 0.5], ["U", "4e", 0.25, 0.25, 0], ["O", "4g", 0, 0.2135, 0], ["O", "4i", 0.2241, 0, 0.4314], ["O", "8j", 0.0783, 0.3778, 0.7382], ["O", "8j", 0.1614, 0.1286, 0.7509]], "relaxed_in": "r²SCAN+U (U = 1 eV on uranium)", "starting_structure": "a calculated one from the Alexandria database"}, "ground_state": {"method": "r²SCAN+U", "program": "dft", "energy_above_hull_meV_per_atom": 17, "magnetic_order": "ferromagnetic", "kind_of_order_is_decided_in_this_method": false}, "notes_on_the_results": {"notes": ["Because of the f moments of U, none of the figures below is given as a value.", "They are fitted to E = −Σ J e·e over pairs of unit vectors, so a positive J favours parallel spins. There are 16 couplings, out to 8.8 Å, which take in those of longer bonds. The fit has no separate term for 2 bonds within that reach, the shortest at 8.84 Å, so their couplings are either missing or taken in by others. The fit misses the energies by 0.01 meV per spin, where those energies span 7.3 meV per spin. The spins are U2 2.0 and U1 1.0 μB, by the orders' net moments. Spin–orbit coupling is left out, and the functional describes the f moments of U badly, so what follows may be far from the truth.", "The chief couplings in meV, each with the first atom's number of such neighbours: U2–U2 +0.27 (2 at 4.37 Å), +0.10 (2 at 6.25 Å), +0.08 (2 at 6.25 Å), −0.02 (2 at 7.61 Å), −0.03 (2 at 7.63 Å), −0.01 (2 at 7.63 Å), −0.05 (2 at 7.65 Å), +0.01 (2 at 8.74 Å), +0.02 (2 at 8.84 Å); U2–U1 +2.67 (2 at 4.42 Å), +0.05 (2 at 6.20 Å), +0.04 (2 at 6.23 Å); U1–U1 −0.01 (2 at 7.61 Å), −0.01 (4 at 7.63 Å), −0.02 (2 at 7.65 Å), −0.11 (2 at 8.74 Å).", "All of one atom's couplings add up to: U2 +6.24, U1 +10.7 meV.", "In the model this order is stable against every small turn, so no spiral, canting or other order lies lower.", "In a classical Monte Carlo (UppASD) it orders at 15 K, against 31 K in mean field. The Curie–Weiss temperature is +21 K for these classical spins.", "Magnons, by UppASD's linear spin-wave theory without anisotropy: their band is 28 meV wide, and the stiffness D of ħω = Dq² is 15 meV Å², the geometric mean of three principal values that run from 1.7 to 45. That is an exchange stiffness A of 0.09 pJ/m.", "With the same couplings, quantum spins that all had one S would have mean-field and Curie–Weiss temperatures (S + 1)/S times as large as these classical ones. But the model's moments differ in size, and if the real spins do too, no such factor holds.", "The remaining notes are on the crystal's structure and ground state.", "The crystal's relaxation began in space group Im-3m with 20 atoms in the primitive cell, and didn't keep that symmetry.", "The magnetic order is undecided, since the lowest states are too close to rank with confidence.", "The gap depends on the order: in r²SCAN+U and on the same k-points, another state, with opposed spins and no net moment, has a gap that is 0.08 eV wider."]}, "run_times": {"this_property": ["r²SCAN+U single point, 23 runs (spin-polarised): from 72 s (40 atoms, 16 k-points) to 15 min (80 atoms, 8 k-points) on 16 vCPUs, summing to 2.0 h.", "UppASD, classical Heisenberg Monte Carlo temperature scan with the model's ground state and spin waves (6 spins and 70 couplings per cell, supercells of some thousands of spins): 26 s on 16 vCPUs (Intel Xeon).", "Together these used 32 vCPU-hours."]}}